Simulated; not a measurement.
{"formula": "BaCu2(PO4)2·H2O", "space_group": "P2_12_12_1", "property": "magnetic ground state among collinear orders", "method": {"name": "r²SCAN+U (U = 3 eV on Cu)", "program": "dft", "known_error": "It can choose the wrong order, or give one to a crystal that really has none, and on three antiferromagnets of divalent Cu in our tests, r²SCAN with a U made the strongest coupling 1.3 to 1.9 times the measured one. Its competing phases and elements may have used any of our builds. Put on one zero, their energies agreed within 0.13 meV per atom in nine of ten, but about one magnetic run in fifty ended in another state."}, "notes": ["The moments are spins alone, and a site's is that within a sphere whose radius is about 0.4 of its atom's shortest bond.", "A label such as Cu1 counts that element's sites, in the structure's order.", "In our tests on ten oxides and oxychlorides of divalent Cu, the gap in r²SCAN with a U missed measured ones by 0.4 eV on average, and was from 1.0 too narrow to 0.4 too wide."], "caution": "Some of these results are doubtful; see the notes after them.", "values": {"magnetic_order": "antiferromagnetic", "kind_of_order_is_decided_in_this_method": true, "net_moment_μB_per_formula_unit": 0.0, "site_moments_μB": {"Cu1": [0.73, -0.73], "Cu2": [0.73, -0.73], "O1": [0.05, -0.05], "O5": [0.04, -0.04], "O7": [0.04, -0.04], "O9": [0.04, -0.04]}, "list_of_orders": [{"order": "the ground state's order (spins opposed in all of the Cu1–Cu2 pairs at 3.18 Å, all at 3.26 Å, none at 3.81 Å and half at 7.09 Å)", "energy_meV_per_magnetic_atom": -5.8}, {"order": "spins opposed in none of the Cu1–Cu2 pairs at 3.18 Å, all at 3.26 Å, all at 3.81 Å and half at 7.09 Å", "energy_meV_per_magnetic_atom": -4.6}, {"order": "spins opposed in none of the Cu1–Cu2 pairs at 3.18 Å, all at 3.26 Å, none at 3.81 Å and none at 7.09 Å", "energy_meV_per_magnetic_atom": -4.0}, {"order": "spins opposed in none of the Cu1–Cu2 pairs at 3.18 Å, all at 3.26 Å, none at 3.81 Å and all at 7.09 Å", "energy_meV_per_magnetic_atom": -4.0}, {"order": "parallel spins", "energy_meV_per_magnetic_atom": 0}]}, "structure": {"cell": {"a": 5.17, "b": 9.733, "c": 14.612}, "sites": [["Ba", "4a", 0.0053, 0.0221, 0.4639], ["Cu", "4a", 0.0226, 0.7509, 0.2608], ["Cu", "4a", 0.1043, 0.9869, 0.7193], ["H", "4a", 0.0151, 0.0814, 0.0867], ["H", "4a", 0.1412, 0.4818, 0.3514], ["P", "4a", 0.0158, 0.7759, 0.8667], ["P", "4a", 0.0217, 0.6969, 0.6228], ["O", "4a", 0.0058, 0.3536, 0.8762], ["O", "4a", 0.0107, 0.0412, 0.1484], ["O", "4a", 0.0207, 0.1356, 0.9711], ["O", "4a", 0.0519, 0.8221, 0.9642], ["O", "4a", 0.0577, 0.6188, 0.8601], ["O", "4a", 0.1909, 0.1338, 0.8107], ["O", "4a", 0.2104, 0.3474, 0.1597], ["O", "4a", 0.2276, 0.8451, 0.8037], ["O", "4a", 0.2486, 0.6788, 0.1688]], "relaxed_in": "r²SCAN+U (U = 3 eV on Cu)", "starting_structure": "a measured one from the Crystallography Open Database"}, "ground_state": {"method": "r²SCAN+U", "program": "dft", "energy_above_hull_meV_per_atom": 0}, "notes_on_the_results": {"notes": ["By their coarse meshes of k-points, the list's energies can be several meV off.", "Spins are opposed in all of the Cu1–Cu2 pairs at 3.18 Å and in all at 3.26 Å.", "This is the lowest state found from 49 collinear starts. The list's distances and energies, per Cu, are from rougher runs with fewer k-points, on the structure relaxed from parallel spins. With the full k-points, and relaxed only where that promised a gain, this state lies 5.8 meV per Cu below parallel spins. Relaxing this order promised next to no gain, so its structure is the one to which the parallel start relaxed. The list leaves out further states, from −3.4 up.", "The electrons with a U may settle in several states, and this is the lowest that a search found in this cell."]}}